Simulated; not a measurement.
{"formula": "NH4NaMnP2O7·3H2O", "space_group": "Cc", "property": "magnetocrystalline anisotropy and orbital moments", "method": {"name": "r²SCAN with spin–orbit coupling, in the projected form, by second variation, without the spins' canting", "program": "dft", "known_error": "On insulators with first-row d³ or high-spin d⁵ ions in our tests, it missed the measured anisotropy by up to 0.35 meV per magnetic atom. On eight of those in the DFT code, second variation missed by up to 0.13 meV, which was half of that crystal's measured value, and gave the wrong sign for one with a tiny anisotropy. r²SCAN has no unique form for spins that can tilt. On 60 random magnets with small cells, in the DFT code but with older PAW data and coarser k-meshes, the spin–orbit part in its multicollinear form, which we trust less, differed from the projected form's by a median of 21%, and had the other sign for 6."}, "notes": ["These values belong to the calculated collinear order, which may well not be the real one, and another order would have others.", "In the calculated order, spins are opposed in all of the Mn–Mn pairs at 5.14 Å and in none at 5.57 Å. The real crystal's pattern can be another.", "Spin–orbit coupling is added to the collinear state by second variation. In r²SCAN the spin moments within atomic spheres are Mn ±4.26 μB. This calculation leaves out the U, so its moments and gap differ from the ground state's. Without spin–orbit coupling, and on a rough k-mesh, the gap is about 3.6 eV.", "The anisotropy is for 0 K, and includes the dipolar energy.", "The remaining notes are on the crystal's structure and ground state.", "In our tests on oxides of divalent Mn or Ni, the gap in r²SCAN with a U was mostly too narrow, by up to 1.8 eV.", "r²SCAN+U can choose the wrong magnetic order, or give one to a crystal that really has none."], "caution": "Some of these results are doubtful; see the notes after them.", "structure": {"cell": {"a": 10.067, "b": 16.268, "c": 5.575, "beta": 103.93}, "sites": [["Na", "4a", 0.0053, 0.0606, 0.0015], ["Mn", "4a", 0.0378, 0.2569, 0.7725], ["P", "4a", 0.3312, 0.3727, 0.9028], ["P", "4a", 0.3508, 0.2123, 0.6939], ["O", "4a", 0.1506, 0.1811, 0.0989], ["O", "4a", 0.1553, 0.0375, 0.7353], ["O", "4a", 0.1764, 0.3605, 0.8579], ["O", "4a", 0.1958, 0.2023, 0.5991], ["O", "4a", 0.3646, 0.4559, 0.8134], ["O", "4a", 0.3819, 0.3096, 0.7132], ["O", "4a", 0.405, 0.038, 0.2492], ["O", "4a", 0.403, 0.177, 0.9538], ["O", "4a", 0.4085, 0.3488, 0.1619], ["O", "4a", 0.4285, 0.1806, 0.5111], ["N", "4a", 0.1418, 0.4356, 0.3189], ["H", "4a", 0.0552, 0.4724, 0.2898], ["H", "4a", 0.1476, 0.4018, 0.4763], ["H", "4a", 0.1355, 0.3971, 0.1696], ["H", "4a", 0.1581, 0.0915, 0.6617], ["H", "4a", 0.1591, 0.1949, 0.2738], ["H", "4a", 0.2441, 0.1757, 0.08], ["H", "4a", 0.2279, 0.4728, 0.3381], ["H", "4a", 0.2429, 0.0119, 0.7349], ["H", "4a", 0.3958, 0.0691, 0.0966], ["H", "4a", 0.4133, 0.0831, 0.3698]], "relaxed_in": "r²SCAN+U (U = 1.7 eV on Mn)", "starting_structure": "a measured one from the Crystallography Open Database"}, "values": {"anisotropy_constant_MJ_per_m3": 0.0033, "anisotropy_energy_meV_per_magnetic_atom": 0.0046, "easy_axis": "[−0.03 0 1]", "hard_axis": "[1 0 0.52]", "direction_is_clear_of_the_known_error": false}, "ground_state": {"method": "r²SCAN+U", "program": "dft", "energy_above_hull_meV_per_atom": 0, "magnetic_order": "antiferromagnetic"}, "notes_on_the_results": {"notes": ["The easiest direction comes out as [−0.03 0 1]. Spins along b cost 0.0046 meV per magnetic atom more, and along [1 0 0.52], the hardest, 0.0358. The barrier between the first two is K = 0.0033 MJ/m³. K is less than semilocal functionals usually miss by in an insulator, so which direction is easier isn't settled.", "In meV per magnetic atom, the energy along b less that along [−0.03 0 1] is made of −0.0052 from spin–orbit coupling in second variation and +0.0098 from the dipolar fields between the atoms (without a sample's shape). Half the change in each element's spin–orbit energy is Na +0.0000, Mn −0.0085, P +0.0002, O +0.0028, N +0.0000, H +0.0000. That splits what two elements cause together equally between them, and would add up to the first part if second order were exact.", "Orbital moments projected on orthogonalised (Löwdin) atomic orbitals are all under 0.002 μB.", "The dipolar part is summed over the spin density of the run without spin–orbit coupling. It leaves out each atom's field on itself, taking an atom to be all the points that lie nearest to it. With touching spheres as the atoms, it would be +0.0153 meV per magnetic atom, in place of +0.0098.", "In its projected form, r²SCAN sees the spin density only along the direction that is being tested, so a tilt of the spins away from that direction has no exchange field. Symmetry lets the spins cant when they lie along some of these directions. The projected form leaves out the energy of that canting, which can exceed the whole anisotropy, and reverse its sign. Second variation in the multicollinear form, which includes canting but can also give an ion a false anisotropy, above all one of spin ½, would make the whole energy along b less that along [−0.03 0 1] −0.0011 meV per magnetic atom, in place of +0.0046, and b the easiest direction.", "The finest k-mesh has 192 points, with a smearing of 0.05 eV. The directions are compared by their free energies at that smearing. The PAW data and the cutoff, of 594 eV, are the defaults of the DFT code."]}, "run_times": {"this_property": ["r²SCAN single point (50 atoms, 24 k-points, spin-polarised): 5.6 min on 8 vCPUs (Intel Xeon).", "NumPy and SciPy, dipolar sum over the spin density: 97 s on 8 vCPUs (Intel Xeon).", "r²SCAN single point with force-theorem magnetic anisotropy, continued from the converged state, 3 runs (50 atoms, 24 k-points, spin-polarised): from 92 s to 10 min (192-point k-mesh for the non-self-consistent bands) on 8 vCPUs (Intel Xeon), summing to 20 min.", "Together these used 3.6 vCPU-hours."]}}